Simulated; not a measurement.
{"formula": "Y3Pd12Sn", "space_group": "P4/mmm", "property": "relaxed structure and formation energy", "method": {"name": "r²SCAN", "program": "dft", "known_error": "On alloys and other crystals with few anions or none in our tests, it missed measured formation enthalpies by 0.05 eV per atom and volumes by 1.5% on average. Its competing phases and elements may have used any of our builds. Put on one zero, their energies agreed within 0.13 meV per atom in nine of ten, but about one magnetic run in fifty ended in another state."}, "notes": ["A learned potential took the relaxation's first steps, and DFT finished it. No distortion of lower symmetry was looked for, except any that an order of spins or orbitals brings, so the crystal may be unstable against one.", "The values with spin–orbit coupling rest on a further run, with no atom moved. All the others leave it out.", "The hull is built from a list of measured and predicted phases of these elements, in the same method. Most of those were relaxed by a learned potential and then loosely by DFT, which in a few left the potential's cell as it was.", "In our tests the cohesive energies of 22 transition metals missed by 0.4 eV per atom on average, and a compound carries its elements' errors in proportion.", "The states at the Fermi level are averaged over about 0.1 eV.", "A label such as Y1 counts that element's sites, in the structure's order.", "The formation energy is relative to hcp Y (ferromagnetic in r²SCAN, unlike the real metal; the moments lower that metal by about 40 meV per Y atom), fcc Pd (ferromagnetic in r²SCAN, unlike the real metal; the moments lower that metal by about 10 meV per Pd atom) and grey Sn.", "Our list of phases has no other structure of this formula, so none was compared.", "r²SCAN puts grey tin, the reference for Sn, about 0.1 eV per atom too far below white tin, the metal (against the real difference in Mehl et al., arXiv:2010.07168). So a metal's formation energy can be about 0.1 eV too high for each Sn atom, as our fit to measured intermetallics also finds, with a wide scatter. That changes its energy above the hull only where elemental Sn is a competing phase."], "values": {"formation_energy_eV_per_atom": -0.784, "energy_above_hull_meV_per_atom": 4, "cohesive_energy_eV_per_atom": 4.84, "band_gap_eV": 0.0, "states_at_fermi_level_per_eV_per_atom": 0.29, "unenhanced_sommerfeld_coefficient_mJ_per_K2_per_mol_of_atoms": 0.68, "density_g_per_cm3": 10.22, "volume_Å3_per_atom": 16.89, "magnetic_order": "none", "formation_energy_with_spin_orbit_eV_per_atom": -0.778, "band_gap_with_spin_orbit_eV": 0.0, "states_at_fermi_level_with_spin_orbit_per_eV_per_atom": 0.3, "dimensions_of_bonding": 3, "is_polar": false, "nearest_neighbours_Å": {"Pd–Pd": 2.8, "Pd–Sn": 2.8, "Y–Pd": 2.89}, "neighbours": {"Y1 and Y2": "12 Pd at 2.89 to 2.92 Å [cuboctahedron]", "Pd1, Pd3 and Pd4": "4 Y at 2.89 to 2.90 Å and 8 Pd at 2.89 to 2.91 Å [cuboctahedron]", "Pd2": "8 Pd at 2.80 Å and 4 Sn at 2.89 Å [cuboctahedron]", "Pd5": "8 Pd (2 at 2.80, 4 at 2.89 and 2 at 2.90 Å), 2 Sn at 2.80 Å and 2 Y at 2.92 Å [cuboctahedron]", "Sn": "12 Pd (8 at 2.80 and 4 at 2.89 Å) [cuboctahedron]"}, "lowest_mixture_of_other_formulas": [{"formula": "YPd3", "space_group": "Pm-3m", "share_of_atoms": 0.75, "formation_energy_eV_per_atom": -0.883, "structure_is_from": "the Materials Project"}, {"formula": "Pd3Sn", "space_group": "Pm-3m", "share_of_atoms": 0.25, "formation_energy_eV_per_atom": -0.5, "structure_is_from": "the Materials Project"}], "energy_above_that_mixture_meV_per_atom": 4}, "structure": {"cell": {"a": 4.082, "c": 16.217}, "sites": [["Y", "1a", 0, 0, 0], ["Y", "2g", 0, 0, 0.2526], ["Pd", "1c", 0.5, 0.5, 0], ["Pd", "1d", 0.5, 0.5, 0.5], ["Pd", "2h", 0.5, 0.5, 0.2548], ["Pd", "4i", 0, 0.5, 0.1268], ["Pd", "4i", 0, 0.5, 0.3815], ["Sn", "1b", 0, 0, 0.5]], "relaxed_in": "r²SCAN", "before_relaxation": {"source": "a calculated one from the Alexandria database", "space_group": "P4/mmm", "cell": {"a": 4.121, "c": 16.369}, "sites": [["Y", "1a", 0, 0, 0], ["Y", "2g", 0, 0, 0.2525], ["Pd", "1c", 0.5, 0.5, 0], ["Pd", "1d", 0.5, 0.5, 0.5], ["Pd", "2h", 0.5, 0.5, 0.255], ["Pd", "4i", 0, 0.5, 0.1268], ["Pd", "4i", 0, 0.5, 0.3814], ["Sn", "1b", 0, 0, 0.5]]}}, "notes_on_the_results": {"notes": ["The relaxed crystal is itself among the listed phases, one from Alexandria.", "No lower state came from starting with parallel spins."]}, "run_times": {"relaxation_and_ground_state": ["The learned potential PET-MAD, first guess at the structure, which DFT may not use (16 atoms): 11 s on 4 vCPUs (AMD EPYC).", "r²SCAN single point, 4 runs (16 atoms): from 15 s (144 k-points, light settings) to 28 s (144 k-points, spin-polarised, light settings) on 4 vCPUs (AMD EPYC), summing to 79 s.", "r²SCAN single point (16 atoms, 768 k-points): 19 s on 16 vCPUs (AMD EPYC).", "r²SCAN relaxation (16 atoms, 243 k-points, 4 steps): 13 s on 16 vCPUs (AMD EPYC).", "r²SCAN single point with band energies (16 atoms, 196 k-points, bands at 103 k-points): 19 s on 16 vCPUs (AMD EPYC).", "r²SCAN single point with density of states (16 atoms, 98 k-points, 784-point k-mesh for the density of states): 13 s on 16 vCPUs (AMD EPYC).", "r²SCAN+SOC single point with density of states (16 atoms, 98 k-points, 784-point k-mesh for the density of states): 44 s on 16 vCPUs (AMD EPYC).", "Together these used 35 vCPU-minutes."]}}